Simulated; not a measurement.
{"formula": "SrFeP2O7", "space_group": "P2_1/c", "property": "Bader charges", "method": {"name": "r²SCAN+U (U = 2.5 eV on Fe), with Bader's analysis of the density", "program": "our DFT code", "known_error": "In our tests on over 100 crystals, our DFT code's and VASP's mean charges of an element differed by 0.01 e in the median, and by about 0.3 e at most, in perchlorates, where our DFT code's match a calculation with all the electrons."}, "notes": ["Sites are numbered by element in the order of the structure's list, and are given only where an element's atoms differ by 0.05 e or more.", "A Bader charge is not an oxidation state: in a salt it's usually smaller, and in an alloy it also counts how the atoms share the space.", "Our own script averages the atoms' charges, and gives any maximum of the density on a bond between two like atoms of a non-metal or metalloid to those atoms.", "The remaining notes are on the crystal's structure and ground state.", "In our tests on oxides, the gap in r²SCAN with a U missed measured ones by 0.5 eV on average, and was about as often too wide as too narrow.", "r²SCAN+U can choose the wrong magnetic order, or give one to a crystal that really has none."], "structure": {"cell": {"a": 5.378, "b": 8.264, "c": 13.79, "beta": 112.6}, "sites": [["Sr", "4e", 0.0644, 0.161, 0.2782], ["Fe", "4e", 0.4262, 0.1498, 0.6055], ["P", "4e", 0.2056, 0.6995, 0.0188], ["P", "4e", 0.4129, 0.5366, 0.6644], ["O", "4e", 0.0615, 0.1687, 0.4703], ["O", "4e", 0.1985, 0.6839, 0.9078], ["O", "4e", 0.2819, 0.6197, 0.7318], ["O", "4e", 0.2857, 0.0602, 0.7943], ["O", "4e", 0.2865, 0.6144, 0.5489], ["O", "4e", 0.3266, 0.1397, 0.151], ["O", "4e", 0.4322, 0.5976, 0.0977]], "relaxed_in": "r²SCAN+U (U = 2.5 eV on Fe)", "starting_structure": "a measured one from the Crystallography Open Database"}, "values": {"mean_charges_e": {"Sr": 1.72, "Fe": 1.52, "P": 3.88, "O": -1.57}, "charges_of_unlike_sites_e": {"O1": -1.56, "O2": -1.56, "O3": -1.57, "O4": -1.58, "O5": -1.61, "O6": -1.56, "O7": -1.56}, "mean_basin_volumes_Å3": {"Sr": 16.9, "Fe": 10.9, "P": 2.8, "O": 15.4}}, "ground_state": {"method": "r²SCAN+U", "program": "our DFT code", "energy_above_hull_meV_per_atom": 0, "magnetic_order": "antiferromagnetic"}, "run_times": {"this_property": ["Our DFT code, r²SCAN+U single point with Bader charges (44 atoms, 72 k-points, spin-polarised): 2.7 min on 16 vCPUs (AMD EPYC)."]}}